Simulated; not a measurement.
{"formula": "Ba2AgSb2", "space_group": "C2/m", "property": "electric field gradients and quadrupole couplings", "method": {"name": "r²SCAN+rVV10", "program": "dft", "known_error": "In our tests on 74 crystals, 83 quadrupole couplings of various elements lay typically 10% from the measured ones, and within 25% four times in five, though small ones can be far off."}, "notes": ["The gradients are for atoms at rest. Vzz is the tensor's principal value of largest size. A coupling is the size of eQVzz/h, for the isotope's tabulated quadrupole moment Q (Stone, IAEA, INDC(NDS)-0833, 2021). A site's number counts its element's sites in the structure's order.", "Spin–orbit coupling is left out, which can move the gradients at and beside Sb. In our tests it moved some heavy elements' by next to nothing, and Bi's in Bi₂Se₃ by over half."], "caution": "Some of these results are doubtful; see the notes after them.", "structure": {"cell": {"a": 12.564, "b": 4.805, "c": 12.308, "beta": 111.42}, "sites": [["Ba", "4i", 0.08, 0, 0.4054], ["Ba", "4i", 0.3088, 0, 0.8532], ["Ag", "4i", 0.4177, 0, 0.1796], ["Sb", "4i", 0.0513, 0, 0.9136], ["Sb", "4i", 0.3392, 0, 0.3602]], "relaxed_in": "r²SCAN+rVV10", "starting_structure": "a guess, made by putting other elements into a known structure and scaling its cell"}, "values": {"sites": {"Ba1": {"Vzz_1e21_V_per_m2": -6.67, "asymmetry": 0.54, "isotope": "137Ba", "quadrupole_coupling_size_MHz": 38.0, "highest_NQR_line_MHz": 19.9}, "Ba2": {"Vzz_1e21_V_per_m2": 5.53, "asymmetry": 0.15, "isotope": "137Ba", "quadrupole_coupling_size_MHz": 31.5, "highest_NQR_line_MHz": 15.8}, "Ag": {"Vzz_1e21_V_per_m2": 15.4, "asymmetry": 0.29}, "Sb1": {"Vzz_1e21_V_per_m2": 35.6, "asymmetry": 0.56, "Vzz_axis": "towards a neighbouring Sb", "isotope": "121Sb", "quadrupole_coupling_size_MHz": 467, "highest_NQR_line_MHz": 133}, "Sb2": {"Vzz_1e21_V_per_m2": 15.2, "asymmetry": 0.16, "Vzz_axis": "towards a neighbouring Ag", "isotope": "121Sb", "quadrupole_coupling_size_MHz": 199, "highest_NQR_line_MHz": 59.4}}}, "ground_state": {"method": "r²SCAN+rVV10", "program": "dft", "energy_above_hull_meV_per_atom": 51, "magnetic_order": "none"}, "notes_on_the_results": {"notes": ["By Löwdin's projections, Sb1's p orbital along the axis of Vzz holds 0.98 electrons, and the two across it 1.41 each on average; Sb2's p orbital along the axis of Vzz holds 1.26 electrons, and the two across it 1.36 each on average. These counts move charge from anions to cations, so they compare only between sites with like neighbours, and to about 0.03 electron. In our tests such counts followed large changes of a gradient, but not always those of about 10%.", "At Ba1, Ba2 and Ag, a coarser mesh of k-points may change the gradient by up to a quarter, or by 0.04 × 10²¹ V/m² where it is small.", "The remaining notes are on the crystal's structure and ground state.", "The ground state's bands, in r²SCAN+rVV10, touch or overlap only slightly, and that functional can close a real gap."]}, "run_times": {"this_property": ["r²SCAN+rVV10 single point with electric field gradients, 2 runs (10 atoms): 31 s (675 k-points) and 49 s (1,152 k-points) on 16 vCPUs (AMD EPYC).", "r²SCAN+rVV10 single point (10 atoms, 240 k-points): 24 s on 16 vCPUs (AMD EPYC).", "Together these used 28 vCPU-minutes."]}}